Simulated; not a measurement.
{"formula": "MgGeP2", "space_group": "I-42d", "property": "phonon spectrum", "method": {"name": "harmonic phonons by finite displacements in r²SCAN", "program": "The DFT code for the forces and phonopy 4.13 for the interpolation, with our own scripts for the force constants and sums", "known_error": "In our tests of r²SCAN on insulators without moments, the highest optical frequency at Γ, without any longitudinal shift, was typically 1.3% from the measured one (91 crystals) and the entropy at 298 K 1.2% (62), with nine in ten within about 6 and 4%, but one soft polar mode was 30% too low."}, "notes": ["The force constants are from frozen waves at 4 distinct wavevectors, on a superlattice that is at least 11 Å across.", "The LO–TO splitting is from Born charges and ε∞ found by perturbation theory with r²SCAN.", "The optical frequencies at Γ are without the shift of the longitudinal modes.", "The sums over the modes are given whether or not the crystal survives to each temperature, and leave out anharmonicity and thermal expansion.", "An instability between the calculated wavevectors could be missed, as could a weak one to a uniform strain.", "The Debye temperature is that of a Debye spectrum with the same mean frequency, and can lie far from the usual one, which rests on the sound waves.", "The dispersion's lines are in the reciprocal axes of the conventional cell, and run from Γ up to the wave that doubles the primitive cell. A point with * is interpolated, which is least sure for the lowest branches, and can make a real mode imaginary. At ζ = 0 the longitudinal modes have their shift for that direction.", "Wavevectors q are in the reciprocal axes of the conventional cell.", "The remaining notes are on the crystal's structure and ground state.", "The gap in r²SCAN is typically 20 to 30% too narrow, by our tests."], "structure": {"cell": {"a": 5.766, "c": 10.611}, "sites": [["Mg", "4a", 0, 0, 0], ["Ge", "4b", 0, 0, 0.5], ["P", "8d", 0.2805, 0.25, 0.125]], "relaxed_in": "r²SCAN", "starting_structure": "a calculated one from the Materials Project"}, "values": {"has_imaginary_modes": false, "highest_frequency_cm-1": 419, "optical_frequencies_at_gamma_cm-1": [115, 115, 142, 152, 155, 155, 264, 264, 277, 279, 315, 339, 340, 340, 346, 372, 372, 375, 375, 381, 389], "highest_longitudinal_frequency_at_gamma_cm-1": 419, "frequencies_at_zone_boundary_cm-1": {"q = (1/2, 0, 1/2)": [73, 92, 107, 120, 121, 134, 157, 168, 168, 206, 237, 249, 288, 320, 331, 343, 359, 362, 366, 372, 379, 388, 390, 398], "q = (1/2, 1/2, 0)": [80, 80, 86, 86, 108, 108, 142, 142, 215, 215, 271, 271, 317, 317, 340, 340, 360, 360, 370, 370, 375, 375, 380, 380], "q = (0, 0, 1)": [94, 94, 102, 102, 107, 107, 119, 119, 164, 164, 299, 299, 333, 333, 337, 337, 358, 358, 371, 371, 378, 378, 380, 380]}, "dispersion_cm-1": {"(ζ, 0, 0)": {"ζ = 0": [0, 0, 0, 115, 115, 142, 152, 155, 155, 264, 265, 277, 279, 315, 339, 340, 341, 346, 372, 373, 375, 381, 389, 419], "ζ = 1/4*": [51, 53, 80, 120, 124, 125, 144, 159, 166, 243, 255, 266, 280, 318, 333, 342, 345, 350, 371, 373, 377, 384, 391, 414], "ζ = 1/2*": [84, 91, 96, 105, 134, 138, 153, 165, 172, 206, 231, 260, 282, 326, 328, 344, 358, 361, 369, 369, 380, 386, 391, 400], "ζ = 3/4*": [93, 97, 98, 110, 116, 122, 128, 138, 173, 178, 261, 285, 304, 333, 337, 348, 365, 365, 367, 372, 373, 382, 383, 385], "ζ = 1": [94, 94, 102, 102, 107, 107, 119, 119, 164, 164, 299, 299, 333, 333, 337, 337, 358, 358, 371, 371, 378, 378, 380, 380]}, "(ζ, ζ, 0)": {"ζ = 0": [0, 0, 0, 115, 115, 142, 152, 155, 155, 264, 265, 277, 279, 315, 339, 340, 341, 346, 372, 373, 375, 381, 389, 419], "ζ = 1/8*": [35, 40, 60, 115, 122, 132, 142, 159, 162, 254, 261, 271, 280, 317, 337, 340, 344, 347, 372, 374, 376, 382, 390, 415], "ζ = 1/4*": [63, 76, 102, 114, 114, 120, 136, 161, 163, 247, 258, 260, 281, 321, 337, 340, 348, 351, 371, 374, 377, 382, 391, 403], "ζ = 3/8*": [78, 86, 99, 103, 109, 113, 123, 157, 184, 239, 265, 265, 294, 326, 340, 340, 355, 357, 371, 372, 376, 377, 386, 387], "ζ = 1/2": [80, 80, 86, 86, 108, 108, 142, 142, 215, 215, 271, 271, 317, 317, 340, 340, 360, 360, 370, 370, 375, 375, 380, 380]}, "(0, 0, ζ)": {"ζ = 0": [0, 0, 0, 115, 115, 142, 152, 155, 155, 264, 264, 277, 279, 315, 340, 340, 346, 366, 372, 372, 375, 375, 389, 393], "ζ = 1/4*": [26, 26, 43, 115, 115, 140, 147, 149, 149, 257, 270, 270, 294, 317, 340, 340, 351, 365, 372, 372, 376, 376, 387, 392], "ζ = 1/2*": [51, 51, 85, 113, 113, 134, 134, 134, 135, 230, 283, 283, 308, 324, 339, 339, 360, 360, 371, 371, 377, 377, 381, 389], "ζ = 3/4*": [76, 76, 108, 108, 118, 118, 119, 124, 132, 199, 295, 295, 322, 334, 338, 338, 355, 367, 371, 371, 373, 379, 379, 384], "ζ = 1": [94, 94, 102, 102, 107, 107, 119, 119, 164, 164, 299, 299, 333, 333, 337, 337, 358, 358, 371, 371, 378, 378, 380, 380]}}, "density_of_states": {"bin_width_cm-1": 25, "percent_of_modes": [0, 1, 3, 8, 11, 8, 5, 2, 2, 4, 6, 3, 4, 11, 17, 15, 1]}, "mean_frequency_cm-1": 254, "mean_frequency_by_element_cm-1": {"Mg": 248, "Ge": 192, "P": 288}, "debye_temperature_of_the_mean_frequency_K": 487, "widest_gap_cm-1": 0, "zero_point_energy_meV_per_atom": 47.3, "vibrational_free_energy_meV_per_atom": {"50 K": 47, "100 K": 45, "200 K": 32, "298 K": 11, "600 K": -96, "1000 K": -294}, "vibrational_entropy_J_per_K_mol_atoms": {"50 K": 1.9, "100 K": 6.8, "200 K": 17.0, "298 K": 25.1, "600 K": 41.2, "1000 K": 53.7}, "isochoric_heat_capacity_J_per_K_mol_atoms": {"50 K": 4.3, "100 K": 10.5, "200 K": 18.6, "298 K": 21.6, "600 K": 24.0, "1000 K": 24.6}, "isochoric_specific_heat_at_298_K_J_per_g_K": 0.545, "mean_on_site_force_constant_N_per_m": {"Mg": 103, "Ge": 210, "P": 173}, "rms_displacement_along_one_axis_at_298_K_Å": {"Mg": 0.108, "Ge": 0.086, "P": 0.092}, "rms_displacement_along_one_axis_at_0_K_Å": {"Mg": 0.06, "Ge": 0.041, "P": 0.05}, "rms_displacement_by_axis_at_298_K_Å": {"Mg": {"c": 0.116, "perpendicular to c": 0.103}, "Ge": {"c": 0.085, "perpendicular to c": 0.087}, "P": {"c": 0.096, "perpendicular to c": 0.089}}}, "ground_state": {"method": "r²SCAN", "program": "dft", "energy_above_hull_meV_per_atom": 4, "magnetic_order": "none"}, "notes_on_the_results": {"notes": ["The zone's boundary is listed only where a wave doubles the cell. The softest mode there has 55% of its kinetic energy on Ge and 35% on P. P moves furthest.", "The spectrum has no gap wider than 6 cm⁻¹."]}, "run_times": {"this_property": ["r²SCAN single point, 9 runs (8 atoms, 128 k-points): 18 to 30 s each on 4 vCPUs (Intel Xeon), summing to 4.0 min.", "r²SCAN single point, 23 runs (16 atoms, 64 k-points): 8 to 27 s each on 16 vCPUs, summing to 5.1 min.", "r²SCAN DFPT permittivity and Born charges with their ground state (8 atoms, 5×5×5 k-mesh, 6×6×6 k-mesh for the field's response in a reduced basis): 99 s on 16 vCPUs (AMD EPYC).", "phonopy, phonon spectrum and thermal properties from given force constants (8 atoms): 2 s on 4 vCPUs (Intel Xeon).", "phonopy, phonon density of states from given force constants (8 atoms): 1 s on 4 vCPUs (Intel Xeon).", "phonopy, phonon dispersion from given force constants (8 atoms): 1 s on 4 vCPUs (Intel Xeon).", "Together these used 2.1 vCPU-hours."]}}